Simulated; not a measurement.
{"formula": "SrCaGa", "space_group": "Pnma", "property": "Bader charges", "method": {"name": "r²SCAN, with Bader's analysis of the density", "program": "our DFT code", "known_error": "In our tests on over 100 crystals, our DFT code's and VASP's mean charges of an element differed by 0.01 e in the median, and by about 0.3 e at most, in perchlorates, where our DFT code's match a calculation with all the electrons."}, "notes": ["A Bader charge is not an oxidation state: in a salt it's usually smaller, and in an alloy it also counts how the atoms share the space.", "Our own script averages the atoms' charges, and gives any maximum of the density on a bond between two like atoms of a non-metal or metalloid to those atoms.", "Electrons between the atoms, as in an electride, count as an atom's unless the density has a maximum there."], "values": {"mean_charges_e": {"Sr": 1.09, "Ca": 1.1, "Ga": -2.18}, "mean_basin_volumes_Å3": {"Sr": 26.4, "Ca": 22.4, "Ga": 52.3}}, "structure": {"cell": {"a": 7.661, "b": 3.808, "c": 13.866}, "sites": [["Sr", "4c", 0.1366, 0.25, 0.1135], ["Ca", "4c", 0.125, 0.25, 0.373], ["Ga", "4c", 0.1201, 0.25, 0.7562]], "relaxed_in": "r²SCAN", "starting_structure": "a calculated one from the Alexandria database"}, "ground_state": {"method": "r²SCAN", "program": "our DFT code", "energy_above_hull_meV_per_atom": 63, "magnetic_order": "none"}, "notes_on_the_results": {"notes": ["The remaining notes are on the crystal's structure and ground state.", "Another structure of this formula, one from Alexandria in space group Pnma too but with its atoms arranged differently, lies 40 meV per atom below the crystal."]}, "run_times": {"this_property": ["Our DFT code, r²SCAN single point with Bader charges (12 atoms, 240 k-points): 20 s on 16 vCPUs (Intel Xeon)."]}}